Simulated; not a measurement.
{"formula": "In2TeO6", "space_group": "P321", "property": "point defect", "of": {"defect": "Cl on O's site", "site": ["O", "6g", 0.2206, 0.46, 0.7148]}, "method": {"name": "r²SCAN supercell at one k-point, searched from several starting structures in PBEsol, relaxed in VASP, given its energies by single points in our DFT code, corrected for its size, and set against HSE06's band edges", "program": "VASP 6.6.1 for the supercells' structures, with our DFT code for their energies, our DFT code for the band edges and the permittivity, and pydefect 0.10.1 for the correction", "known_error": "Twenty donors' levels were 0.15 eV from measured ones on average, but the seven deeper than 0.1 eV were 0.4 off and the worst 1.4; formation energies were 0.5 eV off for Schottky and Frenkel pairs, nearly all in halides, and a like calculation of neutral oxygen vacancies was 0.8 eV off. All those tests but the oxygen vacancies' had VASP's energies for the supercells, and not our DFT code's. The cells weren't relaxed again in our DFT code, which would usually change the energies only slightly."}, "notes": ["Charges from +1 to −1 were calculated, in a supercell of 81 atoms whose images lie 10.2 Å apart. There, at one mean-value k-point, away from Γ, VASP relaxed twelve defect structures with PBEsol, and then, with r²SCAN, the best at each charge that the defect held. A relaxation stops, often at its first step in the second functional, once it is predicted to gain under 4 meV more in the first or 8 meV in the second, and that gain is counted. One that runs out of steps may have up to 50 meV left. The size correction (after Kumagai and Oba) uses a static permittivity of 11.3 to 11.7 by axis. Of three sites it is on the one that is lowest at a charge of +1, by 0.08 and 0.64 eV in PBEsol. Its other charges were started only there, and on another site its levels may differ.", "The remaining notes are on the crystal's structure and ground state.", "The gap of an oxide of Zn, Cd, In or tetravalent Sn in r²SCAN is often half the real one."], "caution": "Some of these results are doubtful; see the notes after them.", "values": {"host_band_gap_eV": 3.09, "stable_charges": [1, 0], "further_charges_may_be_stable": true, "transition_levels": [{"charges": "+1/0", "above_valence_band_eV": null, "below_conduction_band_eV": null}], "formation_energy_with_fermi_level_at_valence_band_top_eV": {"+1": -0.56, "0": null}, "formation_energy_with_fermi_level_in_mid_gap_eV": 0.98, "growth_for_these_energies": {"favours_the_defect": "most", "chemical_potentials_from_elements_at_0_K_eV": {"Cl": -1.2, "O": -1.57}, "in_equilibrium_with": ["Cl₂ gas at 1000 K and 1 bar", "solid In₂O₃ from the Materials Project", "solid In(TeO₃)Cl from the Materials Project"]}}, "structure": {"cell": {"a": 8.923, "c": 4.845}, "sites": [["In", "3e", 0.3698, 0, 0], ["In", "3f", 0.7065, 0, 0.5], ["Te", "1a", 0, 0, 0], ["Te", "2d", "1/3", "2/3", 0.4913], ["O", "6g", 0.0864, 0.2059, 0.2194], ["O", "6g", 0.1285, 0.5887, 0.2677], ["O", "6g", 0.2206, 0.46, 0.7148]], "relaxed_in": "r²SCAN", "starting_structure": "a calculated one from the Materials Project"}, "ground_state": {"method": "r²SCAN", "program": "our DFT code", "energy_above_hull_meV_per_atom": 0, "magnetic_order": "none"}, "notes_on_the_results": {"notes": ["Aligned by the mean electrostatic potential, HSE06's valence-band top lies 0.82 eV below r²SCAN's, and its conduction-band bottom 0.24 eV above r²SCAN's, whose gap is 2.03 eV with the supercell's settings. These values leave out spin–orbit coupling, which hardly changes the ground state's gap. Unless it is said below, a deep level stays put while those edges move, so its depth changes by that edge's shift.", "The formation energies and levels are from single points in our DFT code with r²SCAN, at the same k-point, on the structures that VASP relaxed: the perfect cell's and the defect's at a charge of +1. The elements' energies are our DFT code's too, as the chemical potentials are. The structures, the spins, the orbitals that decide which states count, the trapped electron's binding and the band masses are VASP's. So are r²SCAN's own gap and band edges above.", "The level (+1/0) isn't settled: at a charge of 0, the search for a trapped electron found only one that has at most a quarter of its orbital on any one atom, and whose depth this method can't give. It isn't known whether the defect can turn negative.", "At a charge of +1, it has 1 Te at 2.44 Å, 2 In at 2.49 Å and 7 O at 2.78 to 2.97 Å, where O had 1 Te at 1.93 Å, 2 In at 2.16 to 2.20 Å and 4 O at 2.62 to 3.09 Å, and lies 0.4 Å off the site.", "At a charge of −1 the extra electrons spread widely from each of the search's usual starting structures that settled in PBEsol, whose conduction band lies too low. So four distorted starting structures were relaxed again at a k-point where that band lies 1.31 eV higher. None gave a settled structure with those electrons localised in the gap. A DX centre isn't ruled out.", "These further numbers aren't settled. At a charge of 0 the search for a trapped electron found one that is bound by 0.02 eV, but only 24% of it lies on its leading atom. The distortion that traps the electron costs 0.96 eV, so that its light would peak at 2.11 eV.", "These numbers aren't settled, and are only for information. With the Fermi level at the valence-band top, the formation energy came out at 2.50 eV or less at a charge of 0. A bound isn't a run's energy, but that of the next charge with a weakly bound carrier added.", "Cl₂ and O₂ are taken as no richer than at 1000 K and 1 bar, and all else is at 0 K. With the Fermi level less than 0.56 eV above the valence-band top its energy is below zero, so it would form until it had pushed the Fermi level back. The supercell's shape and volume were held, and the strain around this Cl reaches its images, so the formation energies may be too high or too low.", "Only the nearest neighbours are listed, so longer bonds may be left out. HSE06 often makes so wide a gap too narrow, by a few tenths of an eV or, in the widest, by over 2 eV, so levels may lie further from one edge or both than is given, and one just inside the true gap may be missed. The edges' error also passes into the formation energies of charged states, and of those with a shallow or localised carrier.", "The remaining notes are on the crystal's structure and ground state.", "An estimate puts this formula's other structure higher. It rests on a stored DFT result in our DFT code's r²SCAN+rVV10, shifted by a fit to the scale of our DFT code's r²SCAN. Only the shift depends on a structure that a learned potential relaxed."]}, "run_times": {"this_property": ["Our DFT code, r²SCAN single point, 3 runs: from 20 s (27 atoms, 36 k-points) to 23 s (81 atoms, 1 k-point) on 4 vCPUs (Intel Xeon), summing to 65 s.", "Our DFT code, HSE06 single point with band energies (27 atoms, 36 k-points, bands at 1 k-point): 66 s on 16 vCPUs (AMD EPYC).", "Our DFT code, r²SCAN single point with band energies (27 atoms, 72 k-points, bands at 4 k-points): 27 s on 4 vCPUs (Intel Xeon 6975P-C).", "Our DFT code, r²SCAN DFPT Γ-point phonons, permittivity and Born charges with their ground state (27 atoms, 45 k-points, further k-points of its own for the field's response): 2.2 min on 16 vCPUs (AMD EPYC).", "pydefect, finite-size charge corrections, 14 runs: 2 to 6 s each on 4 vCPUs (AMD EPYC), summing to 36 s.", "Its runs, timed or not, include those on the perfect crystal, and any on an element, but not those behind its hull of competing phases."]}}